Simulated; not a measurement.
{"formula": "CaRuGe", "space_group": "P4/nmm", "property": "orbital make-up of the electronic states", "method": {"name": "r²SCAN, with Löwdin's projections of the states", "program": "our DFT code", "known_error": "In our tests on 61 crystals, our DFT code and VASP agreed within 0.05 eV on a centre and 1 point on a share nine times in ten, but another choice of orbitals often changes a share by 10 to 60% of itself, and typically moves a centre by 0.1 eV, or by 0.3 for an early metal's d and 0.7 for a metal's p."}, "notes": ["Our DFT code projects the states on free atoms' orbitals, made orthogonal by Löwdin's method, and our own script averages over energy, so counts and shares are approximate.", "A shell's centre is the mean energy of the middle 80% of its filled states, over all its element's atoms, and its marks are the means around their 10% and 90% points. Its count includes its share of the bonds, so a formally empty shell has one too.", "Energies are from the Fermi level, and states are counted down to −12 eV, or −17 for Ge 4s and Ge 4p. A shell may have gaps between its marks, so its centre is a mean and needn't be a level. Weight in a distant band can pull a mark far out, and the centre too.", "Densities of states are of both spins, and are converged to about 5%, except beside narrow peaks and in dips. Those at the Fermi level are averaged over about 0.1 eV, so beside a steep edge they take in its tail.", "The rest of the states lies in shells that aren't named, such as most elements' outer s, or in no orbital, as between the atoms. Most metals' empty p shells aren't projected on, so their neighbours' counts and shares take in part of that weight.", "The empty d shell of Ca is projected on for the shares, and not for the counts.", "The d shell of Ca is wide enough to take in part of the neighbours' states, so its weight at the Fermi level can be too high."], "structure": {"origin_choice": 2, "cell": {"a": 4.318, "c": 6.632}, "sites": [["Ca", "2c", 0.25, 0.25, 0.3138], ["Ru", "2a", 0.75, 0.25, 0], ["Ge", "2c", 0.25, 0.25, 0.8155]], "relaxed_in": "r²SCAN", "starting_structure": "a calculated one from the Open Quantum Materials Database"}, "values": {"filled_shells": {"Ru 4d": {"electrons_per_atom": 7.7, "centre_eV": -2.05, "lower_mark_eV": -4.3, "upper_mark_eV": -0.6}, "Ge 4s": {"electrons_per_atom": 1.5, "centre_eV": -8.91, "lower_mark_eV": -9.6, "upper_mark_eV": -5.3}, "Ge 4p": {"electrons_per_atom": 3.2, "centre_eV": -2.98, "lower_mark_eV": -4.4, "upper_mark_eV": -0.8}}, "states_at_the_fermi_level_per_eV_per_atom": 0.33, "mean_states_per_eV_per_atom_in_ranges_from_the_fermi_level": {"−1.5 to 0 eV": 0.97, "−0.3 to 0 eV": 0.48, "0 to 0.3 eV": 0.24, "0 to 1.5 eV": 0.44}, "shares_at_the_fermi_level_percent": {"Ru 4d": 48, "Ge 4p": 27, "Ca 3d": 14, "Ge 4s": 2, "the rest": 9}, "states_at_the_fermi_level_per_eV_per_atom_of_its_element": {"Ca 3d": 0.14, "Ru 4d": 0.48, "Ge 4s": 0.016, "Ge 4p": 0.27}}, "ground_state": {"method": "r²SCAN", "program": "our DFT code", "energy_above_hull_meV_per_atom": 0, "magnetic_order": "none"}, "notes_on_the_results": {"notes": ["Within 1.5 eV of the Fermi level the density of states, per eV and atom and averaged over about 0.1 eV, is highest (1.53) at −1.20 eV. It stays above half of that from −1.43 to −0.53 eV. Within 1.5 eV of the Fermi level it is lowest (0.23) at +0.20 eV."]}, "run_times": {"this_property": ["Our DFT code, r²SCAN single point with density of states, 2 runs (6 atoms, 384 k-points, 2,250-point k-mesh for the density of states): 30 s each on 4 vCPUs (AMD EPYC).", "Of these, the runs added for the analysis of the shells (methods run: r²SCAN) used 2.0 vCPU-minutes.", "Of these, the runs added for the analysis of the Fermi level (methods run: r²SCAN) used 2.0 vCPU-minutes.", "A calculation may also rest on runs that weren't added for it."]}}